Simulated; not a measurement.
{"formula": "SrCo2Ga", "space_group": "P6_3/mmc", "property": "magnetic moments under pressure", "method": {"name": "r²SCAN, from cells of slightly less and more volume with the shape and atoms relaxed, at 0 K", "program": "dft", "known_error": "In our tests of r²SCAN on three strongly magnetic metals, the net moment's fall with pressure was within 12% of the measured one in two of them, but three times too small in YFe₂, and in 29 crystals whose d ln m/d ln V was 1 or more, another meta-GGA found no magnetic order in half, and typically differed by a factor of two in the rest."}, "notes": ["The remaining notes are on the crystal's structure and ground state.", "r²SCAN puts the magnetic metals Cr, Fe and Co too low in energy beside many of their compounds, so one that has been made can seem unstable, most of all where that element is among its competing phases.", "r²SCAN can give a metal moments that are too large, or that the real one lacks, and can choose the wrong order."], "values": {"log_moment_slope_with_log_volume": 0.7, "hydrostatic_bulk_modulus_GPa": 68.9}, "structure": {"cell": {"a": 4.163, "c": 10.837}, "sites": [["Sr", "2c", "1/3", "2/3", 0.25], ["Co", "4f", "1/3", "2/3", 0.517], ["Ga", "2a", 0, 0, 0]], "relaxed_in": "r²SCAN", "starting_structure": "a calculated one from the Alexandria database"}, "ground_state": {"method": "r²SCAN", "program": "dft", "energy_above_hull_meV_per_atom": 116, "magnetic_order": "antiferromagnetic"}, "notes_on_the_results": {"notes": ["With 2% less and more volume (steps of 0.02 in ln V), and the shape and atoms relaxed, in the same magnetic order, the pressure changes by +1.43 and −1.32 GPa, which is a bulk modulus of 68.9 GPa. Each 1% of volume changes a by 0.24% and c by 0.52%.", "The integral of the spin density's size, which is 0.98 μB per atom, changes by −1.42% when squeezed and by +1.39% when stretched, so d ln m/d ln V is 0.70."]}, "run_times": {"this_property": ["r²SCAN relaxation in a fixed cell, 5 runs (8 atoms, 720 k-points, spin-polarised): from 10 s to 23 s (both of those: 2 steps) on 16 vCPUs, summing to 78 s."]}}